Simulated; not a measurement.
{"formula": "ThCdAsN", "space_group": "R-3m", "property": "orbital make-up of the electronic states", "method": {"name": "r²SCAN, with Löwdin's projections of the states", "program": "our DFT code", "known_error": "In our tests on 61 crystals, our DFT code and VASP agreed within 0.05 eV on a centre and 1 point on a share nine times in ten, but another choice of orbitals often changes a share by 10 to 60% of itself, and typically moves a centre by 0.1 eV, or by 0.3 for an early metal's d and 0.7 for a metal's p."}, "notes": ["Our DFT code projects the states on free atoms' orbitals, made orthogonal by Löwdin's method, and our own script averages over energy, so counts and shares are approximate.", "A shell's centre is the mean energy of the middle 80% of its filled states, over all its element's atoms, and its marks are the means around their 10% and 90% points. Its count includes its share of the bonds, so a formally empty shell has one too.", "What a shell has below the lowest energy that is counted, as in the 2s bands of N, O and F, is left out, so its count can be short.", "In our tests against measurement (in arXiv:1505.05245 and arXiv:2007.11150), r²SCAN put the d states of Zn and Cd 1.6 to 3.2 eV too high.", "Energies are from the valence-band top, and states are counted down to −12 eV, or −17 for Cd 4d and As 4s. A shell may have gaps between its marks, so its centre is a mean and needn't be a level. Weight in a distant band can pull a mark far out, and the centre too.", "The shares of the highest filled and the lowest empty state are means over any states that are degenerate with them. Those within 0.3 eV can differ, since a flatter band nearby can outweigh that state.", "In reality the 5f states of Th are much changed by spin–orbit coupling and by correlation, which are left out, so their figures are only a rough guide.", "The rest of the states lies in shells that aren't named, such as most elements' outer s, or in no orbital, as between the atoms. At the lowest empty state it is so large that the named shells are a poor description. Most metals' empty p shells aren't projected on, so their neighbours' counts and shares take in part of that weight.", "The d shell of Th is wide enough to take in part of the neighbours' states, so its weight in the filled states can be too high.", "The f shell of Th is empty in the free atom, so its count is mixed in from other states, and its weight in the filled states depends much on the projection.", "r²SCAN puts the empty f levels of Th too low, so their share of the lowest empty states can be too high.", "These states are calculated without spin–orbit coupling, which would split Th 5f and Th 6d.", "The remaining notes are on the crystal's structure and ground state.", "With spin–orbit coupling a gap in r²SCAN is usually too narrow, so it needn't be nearer the real one than the gap without."], "structure": {"cell": {"a": 4.192, "c": 33.016}, "sites": [["Th", "6c", 0, 0, 0.1238], ["Cd", "6c", 0, 0, 0.3041], ["As", "6c", 0, 0, 0.3927], ["N", "6c", 0, 0, 0.1933]], "relaxed_in": "r²SCAN", "starting_structure": "a calculated one from the Alexandria database"}, "values": {"filled_shells": {"Th 6d": {"electrons_per_atom": 1.8, "centre_eV": -3.06, "lower_mark_eV": -6.4, "upper_mark_eV": -1.7}, "Th 5f": {"electrons_per_atom": 0.6, "centre_eV": -1.96, "lower_mark_eV": -3.5, "upper_mark_eV": -0.9}, "Cd 4d": {"electrons_per_atom": 10.0, "centre_eV": -8.98, "lower_mark_eV": -9.5, "upper_mark_eV": -8.4}, "As 4s": {"electrons_per_atom": 1.7, "centre_eV": -10.77, "lower_mark_eV": -11.7, "upper_mark_eV": -6.5}, "As 4p": {"electrons_per_atom": 4.4, "centre_eV": -2.46, "lower_mark_eV": -5.4, "upper_mark_eV": -0.8}, "N 2p": {"electrons_per_atom": 3.9, "centre_eV": -2.51, "lower_mark_eV": -3.5, "upper_mark_eV": -1.3}}, "shares_within_0.3_eV_of_the_valence_band_top_percent": {"As 4p": 73, "Th 5f": 10, "N 2p": 7, "Th 6d": 4, "Cd 4d": 4, "the rest": 3}, "shares_within_0.3_eV_of_the_conduction_band_bottom_percent": {"Th 5f": 34, "Th 6d": 14, "As 4s": 6, "N 2p": 4, "As 4p": 2, "the rest": 39}, "shares_of_the_highest_filled_state_percent": {"As 4p": 76, "Th 5f": 12, "N 2p": 5, "Cd 4d": 4, "Th 6d": 1, "the rest": 2}, "shares_of_the_lowest_empty_state_percent": {"Th 5f": 32, "Th 6d": 11, "As 4s": 8, "N 2p": 3, "As 4p": 1, "the rest": 44}}, "ground_state": {"method": "r²SCAN", "program": "our DFT code", "energy_above_hull_meV_per_atom": 22, "magnetic_order": "none"}, "notes_on_the_results": {"notes": ["The remaining notes are on the crystal's structure and ground state.", "The crystal lies 22 meV per atom above another structure of this formula, one from our own calculations in space group P4/nmm.", "At its size, the gap in r²SCAN is typically 20 to 40% too narrow, by our tests, and can be under half the real one."]}, "run_times": {"this_property": ["Our DFT code, r²SCAN single point with density of states (8 atoms, 8×8×8 k-mesh, 15×15×15 k-mesh for the density of states): 31 s on 16 vCPUs (Intel Xeon)."]}}